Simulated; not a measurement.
{"step": "Al(C2H5)3* → Al(C2H5)2* + C2H5*", "covered_by": "Me-amd*, 5 in the cell, or 3.0 a nm²", "abbreviations": {"Me-amd": "N,N'-dimethylacetamidinate, C4H9N2"}, "face": "NiAl(110)", "about": "Part of a network of reactions for the thermal atomic layer deposition of NiAl on itself. The slab was cut from the crystal at rev-vdW-DF2's lattice (a = 2.881 Å), and is 6.2 Å thick, with its lowest 50% of atoms held and Al and Ni outermost. In rev-vdW-DF2 it had the lowest surface energy of 8 endings of 5 low-index faces that aren't polar, each in its smallest cell, at chemical potentials midway between those of the film's equilibria with its two neighbouring solids. In rev-vdW-DF2's tests of this slab with Cl, CO and an adatom, a finer k-mesh than the energies' moved an energy of adsorption by up to 0.02 eV (1.2%), a wider cell (where the site was the same) by 0.01 eV (1.1%), and more held layers by 0.04 eV (2.9%), where the percentages are of those energies' mean size.", "method": "Plane-wave PAW DFT in our DFT code. rev-vdW-DF2 made the structures and vibrations, from starts that learned potentials proposed, and r²SCAN+rVV10, optB88-vdW and RPBE are single points on those structures. optB88-vdW is close kin to rev-vdW-DF2, so their agreement shows little. RPBE has no dispersion, so it binds large fragments too weakly, to the slab and to each other. A star marks what is adsorbed. Energies are electronic, with no zero-point energy unless they say so. PET-MAD ran with D3 dispersion. The slab is Al56Ni56, with its lowest 56 atoms held, in a cell of 1.64 nm² by 25 Å, with a dipole correction. Its k-mesh is 2×2 shifted for structures and 3×3 for energies, which are extrapolated from a Gaussian smearing of 0.2 eV. Each energy had a search for lower electronic states. rev-vdW-DF2's also tested for a magnet, and the other methods have spin only where it found one. In a bond or a structure the slab's atoms are marked (s) and the layer's (l), and z is from the slab's highest atom under the layer alone. Atoms count as bonded within 1.22 times the sum of their covalent radii plus 0.1 Å, and hollows of different stacking aren't told apart. Wavenumbers are with the slab held still, so by the reduced mass the stretch of a bond to one of its atoms is too low, by up to about half where that atom is much the lighter. The layer is held still too, so the stretch of a heavy atom's bond to one of its light atoms can be several times too low. The layer's copies are spectators, and whatever the equation names is added to them. Every structure has that same count, which stay whole on the slab but are arranged anew, and its energy is taken against the layer alone, as its own search arranged it, which needn't be the lowest way. What is added can squeeze the spectators into the rest of a small cell, which can cost more than on a wide face at this coverage. Only a metal atom that is added, bare or in a complex, may bond to spectators, and not if one of its ligands is their like. Any other bond to one counts as another species, and so as another step. Whether such a layer would form, or last at a process's temperature, isn't tested here. Each reactant and product is at its lowest found, in a cell of its own with the whole layer. But Al(C2H5)3* was sought by landing the free molecule, so a lower form may lie behind a barrier. A path may pass through such a form, and the values still count from the given one.", "the_layer_alone_in_rev-vdW-DF2": {"copies_by_their_bonds": {"N to 1 Al (×2)": 3, "N to 1 Al; N to 1 Ni": 2}}, "search": "The learned potential PET-MAD began 18 scans and 40 guesses with the bonds half made, tried tops in 64 further arrangements of the spectators, and refined the lowest. DFT tried 2 of its lowest paths, and a lower one may exist. Moves between sites, of the spectators too, are taken to be faster than the step.", "known_errors": ["Against 15 barriers of small molecules on Ru, Rh, Ir and NiAl, derived from measurements (three are those of functionals that match molecular beams, one of them RPBE), the mean absolute error was 0.41 eV (46% of the mean size) in rev-vdW-DF2, 0.50 (55%) in r²SCAN+rVV10, 0.35 (39%) in optB88-vdW and 0.16 (18%) in RPBE. On average rev-vdW-DF2 put the 7 from the gas 0.56 eV (77%) too low, the 5 splittings on the surface 0.29 eV (31%) too low and the 3 recombinations 0.28 eV (22%) too high. In rev-vdW-DF2, 29 differences between them of over 0.2 eV (0.87 on average) were 58% off, and 86% had the right sign. So rev-vdW-DF2 missed our pass mark (0.2 eV and 25%, with differences under 50% off and 85% right in sign). RPBE met it. Trends between faces are barely tested. No measured case had a halogen, a precursor or a large ligand, or was on Mo or a silicide.", "In all 26 whole reactions that were checked against tabulated enthalpies (of metal halides, carbonyls and RuO₄), all four methods put the way from the gaseous precursor to the film too far uphill, by a mean 1.6 to 1.9 eV a molecule (47% to 57% of the mean size). Their spread doesn't show this error, and how it's shared among the steps is unknown.", "That check is of clean faces. Among spectators only two values were checked, water's binding among O on Ru and CO's barrier to burning among O on Rh (with 0.44 of a layer, against the measured 0.5), and the mean absolute error was 0.18 eV (20% of the mean size) in rev-vdW-DF2, 0.33 (37%) in r²SCAN+rVV10, 0.18 (21%) in optB88-vdW and 0.27 (30%) in RPBE. These are too few for a pass.", "A lower arrangement may exist. A fragment that is no step's reactant has seldom had such a start.", "Of 161 random states and tops on covered faces, a search twice as long from another seed found one lower by over 0.1 eV for 29 (18%), by 1.12 eV at most, and only a higher one for 25. It found one for 1 of the 2 that had none.", "In 14 random cases with no spin in the narrower cells, VASP's r²SCAN+rVV10 gave the saddles' heights over their two ends within 0.008 eV of this program's on average (1.0% of their mean size), and 0.04 eV at worst."], "outcome": "The top is a saddle that was converged on DFT's forces, with a negative curvature along its mode. DFT relaxations from its two sides gave the structures before and after it. Those could stop at 0.05 eV/Å, so either may be a shelf and no true minimum.", "top_above_the_reactants_eV": {"covered": {"rev-vdW-DF2": 1.74, "r²SCAN+rVV10": 1.34, "optB88-vdW": 1.91, "RPBE": 4.67, "range": "3.33 eV, 138% of their mean size (0.57 eV without RPBE)"}, "clean": {"r²SCAN+rVV10": 0.19, "optB88-vdW": 0.27, "RPBE": 0.26}}, "top_above_the_free_molecule_eV": {"covered": {"rev-vdW-DF2": 1.18, "r²SCAN+rVV10": 0.73, "optB88-vdW": 1.12, "RPBE": 5.02, "range": "4.29 eV, 213% of their mean size (0.45 eV without RPBE)", "signs": "agree"}, "clean": {"r²SCAN+rVV10": -1.18, "RPBE": 0.42}}, "rise_of_the_top_from_the_clean_face_eV": {"r²SCAN+rVV10": 1.91, "optB88-vdW": 2.1, "RPBE": 4.6, "signs": "agree"}, "rates": {"about": "By transition-state theory, at kT/h over the highest in free energy of the top and the two sides, with no tunnelling, diffusion or count of equivalent paths. Where two fragments meet, a constant is per site, and is to be multiplied by both coverages. The adsorbate's atoms vibrate harmonically on a rigid slab, with imaginary modes and those under 50 cm⁻¹ raised to that, which understates the entropy of what is loosely bound. They leave out the layer's own vibrations and the entropy of its arrangements. The products apart have no energy here, so no rise to them is counted.", "°C": [200, 300, 400], "forward": {"rev-vdW-DF2_zero_point_change_to_the_top_eV": 0.03, "rev-vdW-DF2_prefactor_over_the_top_at_300_°C_per_s": "9.6e+08", "log10_rate_constant_per_s": {"rev-vdW-DF2": [-9.7, -6.5, -4.3], "r²SCAN+rVV10": [-5.5, -3.0, -1.3], "optB88-vdW": [-11.6, -8.0, -5.6], "RPBE": [-41.0, -32.3, -26.2], "range": [35.5, 29.3, 24.9], "range_without_RPBE": [6.1, 5.0, 4.3]}}, "from_the_gas": {"about": "Of an ideal gas that is trapped at every collision, and then either leaves or takes this step, on 15 sites a nm². It assumes a free way to where the path begins, which may be a ready hole in the layer, so the real chance may be orders of magnitude lower.", "collisions_per_site_and_s_at_10_Pa": [7600.0, 6900.0, 6300.0], "log10_chance_per_collision_if_the_way_in_is_free": {"rev-vdW-DF2": [-21.8, -19.5, -17.8], "r²SCAN+rVV10": [-17.1, -15.6, -14.5], "optB88-vdW": [-21.2, -18.9, -17.3], "RPBE": [-62.8, -53.3, -46.6], "range": [45.7, 37.7, 32.1], "range_without_RPBE": [4.7, 3.9, 3.3]}}}, "in_rev-vdW-DF2": {"apart": {"Al(C2H5)3*": "it lies clear of the slab"}, "along_the_path": {"before": {"eV_against_the_top_on_the_structures_mesh": -1.26, "parting_Al1–C9_Å": 1.98, "bonded": "it lies clear of the slab"}, "top": {"eV_against_the_top_on_the_structures_mesh": 0.0, "parting_Al1–C9_Å": 2.99, "bonded": "Al to 1 Al and 1 Ni; C to 1 Al"}, "after": {"eV_against_the_top_on_the_structures_mesh": -0.1, "parting_Al1–C9_Å": 3.6, "bonded": "Al to 1 Ni; C to 1 Al and 1 Ni; H to 1 Ni (×2)"}}, "at_the_top": {"bonds_to_the_slab_Å": {"Al1–Ni(s)": [2.43], "Al1–Al(s)": [2.92], "C9–Al(s)": [2.12]}, "own_bonds_Å": {"Al1–C2": 2.04, "C2–C5": 1.54, "C9–C12": 1.54, "Al1–C16": 2.02, "C16–C19": 1.54}, "bader_charge_e": -0.26, "bader_charges_e": {"Al1": 1.94, "C2": -0.6, "C5": 0.04, "C9": -0.64, "C12": 0.03, "C16": -0.64, "C19": 0.03}, "work_function_eV": {"the_layer_alone": 2.57, "with_it": 2.82}, "wavenumbers_cm-1": "86i 98 114 126 127 136 150 167 188 201 210 232 242 266 275 291 302 336 351 482 499 558 604 632 892 910 912 919 937 945 974 976 991 1149 1151 1167 1202 1233 1247 1284 1345 1350 1357 1404 1414 1425 1441 1448 1453 1454 1460 2558 2736 2885 2902 2907 2932 2938 2956 2968 2974 2990 2993 3009 3030 3074", "to_the_nearest_spectators_Å": ["H13–H(l) 1.89", "H11–H(l) 1.93", "H17–H(l) 2.00"], "structure_Å": "Al1 0.00 0.00 2.01; C2 1.26 -0.07 3.61; H3 2.29 -0.01 3.26; H4 1.10 -1.13 3.87; C5 1.17 0.71 4.93; H6 0.14 0.81 5.31; H7 1.58 1.73 4.84; H8 1.75 0.21 5.72; C9 -0.38 2.95 1.64; H10 0.13 3.93 1.46; H11 -1.42 3.14 1.26; C12 -0.54 2.84 3.17; H13 0.40 3.06 3.70; H14 -1.28 3.59 3.53; H15 -0.90 1.87 3.53; C16 -1.81 -0.35 2.82; H17 -2.33 -1.08 2.17; H18 -2.41 0.57 2.70; C19 -1.87 -0.81 4.29; H20 -1.76 0.03 4.98; H21 -2.82 -1.31 4.54; H22 -1.06 -1.52 4.54; Al(s) 0.34 1.99 -0.10; Ni(s) 0.34 -0.43 -0.36; H(l) 1.91 2.33 2.85; H(l) -3.03 2.69 2.24; H(l) -1.26 -2.75 1.95"}}, "notes": ["Al(C2H5)3* is bound differently on the clean face (Al to 2 Al and 2 Ni; C to 1 Al), so the two faces' values are of unlike states.", "Some of the clean face's values are from a cell of another width.", "In RPBE the reactant lies above the free molecule at this structure, so barriers and rates from that state mean little there."], "run_times": ["a search for a fragment's layers with the learned potential PET-MAD (232 atoms): 5,653 s on 16 vCPUs (AMD EPYC).", "anneals by molecular dynamics, and relaxations with a learned potential, and not DFT (187 atoms): 115 s on one shared H100.", "relaxations with a learned potential, and not DFT (187 atoms): 2 s on one shared H100.", "rev-vdW-DF2 relaxation of a slab in our DFT code, 4 runs (187 atoms): 603 to 899 s each on 16 vCPUs (AMD EPYC).", "rev-vdW-DF2 single point on a slab in our DFT code, with a search for lower electronic states, 2 runs (187 atoms): 85 to 566 s each on 16 vCPUs (AMD EPYC, Intel Xeon).", "a search for a fragment's poses with the learned potential PET-MAD (134 atoms): 1,502 s on 16 vCPUs (AMD EPYC).", "a search for a step's saddles with the learned potential PET-MAD, 2 runs (134 to 209 atoms): 1,001 to 5,897 s each on 16 vCPUs (Intel Xeon).", "a search for a fragment's poses among spectators with the learned potential PET-MAD (209 atoms): 3,497 s on 16 vCPUs (Intel Xeon).", "rev-vdW-DF2 search for a saddle and its ends in our DFT code, with the learned potential PET-MAD choosing the steps (209 atoms): 2,005 s on 16 vCPUs (AMD EPYC).", "r²SCAN+rVV10 single point on a slab in our DFT code, with a search for lower electronic states (187 atoms): 417 s on 16 vCPUs (AMD EPYC).", "optB88-vdW single point on a slab in our DFT code, with a search for lower electronic states (187 atoms): 108 s on 16 vCPUs (AMD EPYC).", "RPBE single point on a slab in our DFT code, with a search for lower electronic states (187 atoms): 101 s on 16 vCPUs (AMD EPYC).", "rev-vdW-DF2 single point on a slab in our DFT code, with a search for lower electronic states (209 atoms): 254 s on 32 vCPUs (AMD EPYC).", "r²SCAN+rVV10 single point on a slab in our DFT code, with a search for lower electronic states (209 atoms): 449 s on 32 vCPUs (Intel Xeon).", "optB88-vdW single point on a slab in our DFT code, with a search for lower electronic states (209 atoms): 82 s on 32 vCPUs (AMD EPYC).", "RPBE single point on a slab in our DFT code, with a search for lower electronic states (209 atoms): 59 s on 32 vCPUs (AMD EPYC).", "rev-vdW-DF2 force constants of an adsorbate by finite differences in our DFT code, 4 runs (209 atoms): 849 to 3,191 s each on 16 vCPUs (AMD EPYC, Intel Xeon)."]}